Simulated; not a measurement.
{"formula": "Li4Fe2O5", "space_group": "Cmmm", "property": "refractive index and optical absorption", "method": {"name": "r²SCAN+U by independent particles, moved to HSE06's gap, without excitons, local fields, phonons or spin–orbit coupling", "program": "dft", "known_error": "We have no test on magnets, and in our tests on 54 other crystals with direct gaps over 1.2 eV, it missed the refractive index measured below the gap by 3% on average."}, "notes": ["In a magnet one shift for all transitions is crude, and those within an ion's own shell, which colour many such crystals, are missing. Its magnetic order, with its orbitals, has less symmetry than the given structure, and so adds to any difference between polarisations. Domains, or warmth, would average that part out.", "The onsets share the error of HSE06's gap. In our tests on 44 magnetic insulators of 3d metals, HSE06 missed the measured gap, mostly an edge of absorption, by 0.7 eV on average, and was usually too wide.", "The remaining notes are on the crystal's structure and ground state.", "In our tests on oxides, the gap in r²SCAN with a U missed measured ones by 0.5 eV on average, and was about as often too wide as too narrow.", "r²SCAN+U can choose the wrong magnetic order, or give one to a crystal that really has none."], "caution": "Some of these results are doubtful; see the notes after them.", "structure": {"cell": {"a": 4.028, "b": 12.453, "c": 4.037}, "sites": [["Li", "2a", 0, 0, 0], ["Li", "2c", 0.5, 0, 0.5], ["Li", "4i", 0, 0.3137, 0], ["Fe", "4j", 0, 0.1582, 0.5], ["O", "2d", 0, 0, 0.5], ["O", "4i", 0, 0.1557, 0], ["O", "4j", 0, 0.3305, 0.5]], "relaxed_in": "r²SCAN+U (U = 2.5 eV on Fe)", "starting_structure": "a calculated one from the Open Quantum Materials Database"}, "values": {"refractive_index_at_long_wavelengths": 2.04, "electronic_permittivity": 4.16, "refractive_index_at_589_nm": 2.13, "refractive_index_at_589_nm_by_polarisation": {"along a": 2.13, "along b": 2.07, "along c": 2.18}, "birefringence_at_long_wavelengths": 0.089, "birefringence_at_589_nm": 0.112, "abbe_number": 16, "onset_of_direct_absorption_at_1_per_μm_eV": 3.72, "onset_above_band_gap_eV": 0.28, "onset_of_direct_absorption_at_10_per_μm_eV": 3.92, "direct_absorption_at_589_nm_per_μm": 0, "efficiency_of_an_ideal_solar_cell_0.5_μm_thick_by_direct_absorption_percent": 0.6}, "ground_state": {"method": "r²SCAN+U", "program": "dft", "energy_above_hull_meV_per_atom": 26, "magnetic_order": "antiferromagnetic"}, "notes_on_the_results": {"notes": ["Every transition is moved up by 0.94 eV, which makes the least direct gap 3.50 eV, as in HSE06. The band gap in HSE06 is 3.44 eV, and without phonons nothing is absorbed between the two.", "The transition across r²SCAN+U's least direct gap is weak: its Kane energy 2|p|²/m is 0.01 eV, as a mean over polarisations. The first transition at that point whose mean Kane energy is 1 eV or more lies 1.25 eV higher.", "The polarisations' onsets lie close together: their spread, from where one reaches 1 per μm to where all do, is 0.07 eV.", "Up to 11 eV, the mean ε₂, smoothed by 0.1 eV, has a peak of 8.6 at 5.2 eV.", "The order of its spins splits polarisations that the given structure makes alike, so the spread of the onsets is unsure, and the birefringence may owe something to that order."]}, "run_times": {"this_property": ["HSE06 single point with band energies (22 atoms, 45 k-points, bands at 6 k-points, spin-polarised): 56 s on 16 vCPUs (Intel Xeon).", "r²SCAN+U single point with independent-particle optics (22 atoms, 245 k-points, 146 bands, k·p interpolation between the k-points, spin-polarised): 64 s on 16 vCPUs (Intel Xeon).", "r²SCAN+U single point with independent-particle optics (22 atoms, 245 k-points, 1 k-point for the optics, 51 empty bands, spin-polarised): 33 s on 16 vCPUs (Intel Xeon).", "Together these used 41 vCPU-minutes."]}}